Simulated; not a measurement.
{"formula": "Cu3SbSe4", "space_group": "I-42m", "property": "relaxed structure and ground state", "method": {"name": "HSEsol", "program": "dft", "in_general": "The crystal is relaxed with density functional theory in a plane-wave PAW code, using HSEsol, a hybrid of PBEsol with a quarter of exact exchange at short range, with spin. DFT starts from a learned potential's guess (PET-MAD or PET-OMat) where that lies near the starting structure, and from the starting structure too where the guess goes far. A few collinear magnetic orders are tried wherever a moment survives, and the relaxation keeps the starting symmetry unless such an order lowers it. All this is at 0 K, for perfectly ordered crystals, without zero-point energy, spin–orbit coupling, a Hubbard U or long-range dispersion forces. Here r²SCAN relaxes each crystal first and searches its magnetic orders. HSEsol then relaxes it again on a coarser k-mesh, and its energy is corrected to the usual mesh by the change that r²SCAN shows between the two. In HSE06, where we tested it, that leaves an error of about 2 meV per atom in an insulator, and up to 20 in a metal. Where both functionals give a crystal no moments and a gap of over 0.15 eV, and r²SCAN shows that the coarser mesh displaces its structure, that is corrected in the same way.", "caveats": ["HSEsol keeps HSE06's screening length, which HSE06's authors chose partly by its agreement with 13 solids' measured band gaps, and this crystal may have been among them."]}, "values": {"volume_Å3_per_atom": 22.04, "density_g_per_cm3": 5.92, "formation_energy_eV_per_atom": -0.281, "band_gap_eV": 0.21, "least_direct_gap_eV": 0.21, "magnetic_order": "none"}, "structure": {"cell": {"a": 5.612, "c": 11.198}, "sites": [["Cu", "2a", 0, 0, 0], ["Cu", "4d", 0, 0.5, 0.25], ["Sb", "2b", 0, 0, 0.5], ["Se", "8i", 0.2409, 0.2409, 0.1314]], "relaxed_in": "HSEsol", "starting_structure": "a measured one from the Crystallography Open Database", "before_relaxation": {"space_group": "I-42m", "cell": {"a": 5.661, "c": 11.28}, "sites": [["Cu", "2a", 0, 0, 0], ["Cu", "4d", 0, 0.5, 0.25], ["Sb", "2b", 0, 0, 0.5], ["Se", "8i", 0.2421, 0.2421, 0.1313]]}}, "measured": ["Measured at an unlisted temperature: a = 5.661 Å and c = 11.280 Å (Zeitschrift für Kristallographie 209, 685, 1994; COD 8104120). The relaxed volume is 2.4% smaller. In the measured cell, the relaxed fractional coordinates put every atom within 0.01 Å of its measured place."], "notes_on_the_results": {"notes": ["Relaxed Cu₃SbSe₄: space group I-42m, 8 atoms in the primitive cell, 22.04 Å³ per atom, 5.92 g/cm³", "Neighbours: Cu1 has 4 Se at 2.41 Å [CuSe₄ tetrahedron, angles 105 to 112°]. Cu2 has 4 Se at 2.39 Å [CuSe₄ tetrahedron]. Sb has 4 Se at 2.53 Å [SbSe₄ tetrahedron]. Se has 3 Cu (2 at 2.39 and 1 at 2.41 Å) and 1 Sb at 2.53 Å. The shortest Cu–Cu distance is 3.96 Å and Cu–Sb 3.96 Å.", "Formation energy: −0.281 eV per atom, from fcc Cu (space group Fm-3m), rhombohedral Sb (space group R-3m) and trigonal Se (space group P3_121).", "Magnetism: no moments. No lower state with moments came from a search in r²SCAN, or from a start with high spins in HSEsol.", "r²SCAN had relaxed the crystal to 22.63 Å³ per atom.", "Band gap (HSEsol): 0.21 eV, direct, at Γ. On this structure r²SCAN has no gap."]}, "run_times": {"this_calculation": ["r²SCAN single point, 7 runs (8 atoms): from 11 s (75 k-points) to 88 s (200 k-points, spin-polarised, light settings) on 4 vCPUs, summing to 3.9 min.", "r²SCAN relaxation (8 atoms, 200 k-points, 3 steps): 30 s on 4 vCPUs (AMD EPYC).", "HSEsol single point, 5 runs (8 atoms): from 28 s (5×5×5 k-mesh) to 3.6 min (75 k-points, spin-polarised) on 16 vCPUs, summing to 8.3 min.", "PBEsol+U single point (8 atoms, 16 k-points, spin-polarised): 7 s on 4 vCPUs (Intel Xeon).", "HSEsol relaxation (8 atoms, 75 k-points, 5 steps): 7.0 min on 16 vCPUs (Intel Xeon).", "r²SCAN single point with band energies, 3 runs (8 atoms, 245 k-points): from 20 s (bands at 17 k-points) to 49 s (bands at 114 k-points) on 4 vCPUs (Intel Xeon), summing to 96 s.", "r²SCAN single point with band energies (8 atoms, 245 k-points, bands at 392 k-points): 23 s on 16 vCPUs (AMD EPYC).", "HSEsol single point with band energies, 3 runs (8 atoms, 5×5×5 k-mesh): from 53 s (bands at 3 k-points) to 85 s (bands at 2 k-points) on 16 vCPUs, summing to 3.5 min.", "Together these used 5.5 vCPU-hours."]}}